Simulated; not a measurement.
{"formula": "C22H13ClN2", "space_group": "P-1", "property": "relaxed structure and formation energy", "method": {"name": "r²SCAN+rVV10", "program": "dft", "known_error": "On molecular and organic crystals with hydrogen in our tests, none with a Hubbard U, it put 14 formation energies 0.1 eV per atom below their measured enthalpies, and made volumes 5% too small, on average. Its competing phases and elements may have used any of our builds. Put on one zero, their energies agreed within 0.13 meV per atom in nine of ten, but about one magnetic run in fifty ended in another state."}, "notes": ["The hull is built from a list of measured and predicted phases of these elements, in the same method. Most of those were relaxed by a learned potential and then loosely by DFT, which in a few left the potential's cell as it was.", "The formation energy leaves out zero-point energy, which matters with so much hydrogen.", "The cohesive energy is relative to free atoms, and not to free molecules.", "An organic compound can lie far above the hull and still keep, since its bonds change only over high barriers.", "The groups are judged by their atoms' distances, and leave out bonds to metals.", "A label such as C1 counts that element's sites, in the structure's order.", "The formation energy is relative to graphite, H₂ molecules, N₂ molecules and Cl₂ molecules.", "Our list of phases has no other structure of this formula, so none was compared.", "In a crystal of molecules, the gap in r²SCAN+rVV10 was typically 35 to 45% narrower than by G₀W₀ in our tests."], "values": {"formation_energy_eV_per_atom": 0.087, "energy_above_hull_meV_per_atom": 288, "cohesive_energy_eV_per_atom": 5.46, "band_gap_eV": 2.15, "gap_is_direct": false, "least_direct_gap_eV": 2.19, "density_g_per_cm3": 1.45, "volume_Å3_per_atom": 10.25, "magnetic_order": "none", "covalent_groups_of_non_metals_per_formula_unit": {"C22H13ClN2": 1}, "dimensions_of_bonding": 0, "is_polar": false, "nearest_neighbours_Å": {"C–H": 1.08, "C–C": 1.21, "C–N": 1.32, "C–Cl": 1.74}, "neighbours": {"C1, C7, C10 and C15": "1 N at 1.32 to 1.35 Å and 2 C at 1.41 to 1.48 Å", "C2, C5, C8, C9, C12, C13, C14, C16, C17, C18, C19, C21 and C22": "1 H at 1.08 to 1.09 Å and 2 C at 1.37 to 1.41 Å (C–C–C 118 to 121°)", "C3 and C11": "3 C at 1.40 to 1.48 Å", "C4 and C6": "2 C (1 at 1.21 and 1 at 1.41 Å) (174 to 177° apart)", "C20": "2 C at 1.37 and 1.41 Å (123° apart) and 1 Cl at 1.74 Å", "H1, H2, H3, H4, H5, H6, H7, H8, H9, H10, H11, H12 and H13": "1 C at 1.08 to 1.09 Å", "N1 and N2": "2 C at 1.32 to 1.35 Å (118 to 119° apart)", "Cl": "1 C at 1.74 Å"}, "lowest_mixture_of_other_formulas": [{"formula": "C", "share_of_atoms": 0.539}, {"formula": "CH4", "space_group": "I-43m", "share_of_atoms": 0.197, "formation_energy_eV_per_atom": -0.258, "structure_is_from": "the Materials Project"}, {"formula": "NH4Cl", "space_group": "P-43m", "share_of_atoms": 0.158, "formation_energy_eV_per_atom": -0.706, "structure_is_from": "the Materials Project"}, {"formula": "NH3", "space_group": "P2_13", "share_of_atoms": 0.105, "formation_energy_eV_per_atom": -0.365, "structure_is_from": "the Materials Project"}], "energy_above_that_mixture_meV_per_atom": 288}, "structure": {"cell": {"a": 8.771, "b": 9.695, "c": 10.744, "alpha": 71.72, "beta": 81.68, "gamma": 63.86}, "sites": [["C", "2i", 0.0097, 0.2158, 0.3643], ["C", "2i", 0.0158, 0.5848, 0.1375], ["C", "2i", 0.0191, 0.8206, 0.166], ["C", "2i", 0.037, 0.0607, 0.7675], ["C", "2i", 0.0551, 0.2878, 0.8085], ["C", "2i", 0.071, 0.9644, 0.7066], ["C", "2i", 0.1038, 0.8574, 0.6318], ["C", "2i", 0.1589, 0.5645, 0.057], ["C", "2i", 0.1604, 0.8021, 0.0812], ["C", "2i", 0.1702, 0.6467, 0.4947], ["C", "2i", 0.1747, 0.1721, 0.2946], ["C", "2i", 0.1947, 0.1559, 0.1677], ["C", "2i", 0.2173, 0.53, 0.4275], ["C", "2i", 0.2294, 0.6748, 0.027], ["C", "2i", 0.271, 0.7327, 0.4805], ["C", "2i", 0.3159, 0.1493, 0.3582], ["C", "2i", 0.3527, 0.1183, 0.106], ["C", "2i", 0.3547, 0.5057, 0.344], ["C", "2i", 0.4074, 0.7116, 0.3901], ["C", "2i", 0.4449, 0.6005, 0.3239], ["C", "2i", 0.4742, 0.1092, 0.2974], ["C", "2i", 0.4928, 0.0937, 0.1709], ["H", "2i", 0.0381, 0.5016, 0.8392], ["H", "2i", 0.0862, 0.1771, 0.1156], ["H", "2i", 0.1636, 0.2742, 0.7427], ["H", "2i", 0.1419, 0.4627, 0.4402], ["H", "2i", 0.2161, 0.4611, 0.0192], ["H", "2i", 0.2173, 0.8858, 0.063], ["H", "2i", 0.3001, 0.1613, 0.4568], ["H", "2i", 0.3398, 0.66, 0.9631], ["H", "2i", 0.3652, 0.1113, 0.006], ["H", "2i", 0.3924, 0.4172, 0.2911], ["H", "2i", 0.3835, 0.9365, 0.8766], ["H", "2i", 0.4179, 0.9079, 0.6516], ["H", "2i", 0.4786, 0.7827, 0.3757], ["N", "2i", 0.0277, 0.6794, 0.5696], ["N", "2i", 0.2382, 0.8342, 0.5527], ["Cl", "2i", 0.3902, 0.4263, 0.7902]], "relaxed_in": "r²SCAN+rVV10", "before_relaxation": {"source": "a measured one from the Crystallography Open Database", "space_group": "P-1", "cell": {"a": 8.865, "b": 9.859, "c": 10.974, "alpha": 73.03, "beta": 81.04, "gamma": 64.37}, "sites": [["C", "2i", 0.0105, 0.2169, 0.3669], ["C", "2i", 0.0186, 0.594, 0.137], ["C", "2i", 0.0261, 0.8218, 0.1694], ["C", "2i", 0.0292, 0.0602, 0.7628], ["C", "2i", 0.0484, 0.2834, 0.8065], ["C", "2i", 0.0631, 0.9668, 0.7028], ["C", "2i", 0.1, 0.8576, 0.6287], ["C", "2i", 0.1561, 0.5755, 0.0551], ["C", "2i", 0.1633, 0.8038, 0.0834], ["C", "2i", 0.1705, 0.6476, 0.4936], ["C", "2i", 0.1753, 0.1745, 0.2965], ["C", "2i", 0.1945, 0.1634, 0.1705], ["C", "2i", 0.2181, 0.5336, 0.4252], ["C", "2i", 0.2275, 0.6817, 0.0273], ["C", "2i", 0.2704, 0.7311, 0.4814], ["C", "2i", 0.3145, 0.1482, 0.3582], ["C", "2i", 0.3506, 0.1266, 0.1093], ["C", "2i", 0.355, 0.5089, 0.3437], ["C", "2i", 0.4082, 0.708, 0.3942], ["C", "2i", 0.4464, 0.5999, 0.3277], ["C", "2i", 0.4711, 0.109, 0.2966], ["C", "2i", 0.4889, 0.0981, 0.1723], ["H", "2i", 0.0302, 0.4777, 0.8453], ["H", "2i", 0.1016, 0.181, 0.1274], ["H", "2i", 0.1438, 0.2705, 0.7519], ["H", "2i", 0.1554, 0.4745, 0.4357], ["H", "2i", 0.2017, 0.4907, 0.0179], ["H", "2i", 0.2119, 0.8759, 0.0638], ["H", "2i", 0.3026, 0.1569, 0.4426], ["H", "2i", 0.3201, 0.6701, 0.9699], ["H", "2i", 0.3628, 0.1209, 0.0241], ["H", "2i", 0.3879, 0.432, 0.2988], ["H", "2i", 0.4053, 0.9286, 0.8695], ["H", "2i", 0.4351, 0.9101, 0.6604], ["H", "2i", 0.4724, 0.7661, 0.3822], ["N", "2i", 0.0274, 0.679, 0.5679], ["N", "2i", 0.2352, 0.8339, 0.5527], ["Cl", "2i", 0.3863, 0.429, 0.7828]]}}, "measured": ["Measured at 223 K: a = 8.865 Å, b = 9.859 Å, c = 10.974 Å, α = 73.03°, β = 81.04° and γ = 64.37° (Ouyang et al., Acta Crystallographica E, 2012; COD 2235244). The relaxed volume is 5.8% smaller. In the measured cell, the relaxed fractional coordinates put every atom but H within 0.11 Å of its measured place, and every H within 0.27 Å. A measured place of H is often rough, above all where it was found with X-rays, which hardly see H and put it too near the atom that it is bonded to."], "notes_on_the_results": {"notes": ["DFT reaches this structure both by itself and after a learned potential has taken the relaxation's first steps. No distortion of lower symmetry was looked for, except any that an order of spins or orbitals brings, so the crystal may be unstable against one.", "Its volume ends 6% smaller than in the measured structure from which it began. The calculation leaves out thermal and zero-point expansion.", "The strongest bonds, judged by their lengths, form separate C₂₂H₁₃N₂Cl groups, and the shortest contact between those is H–H at 2.35 Å. Between atoms other than H it is C–C at 3.24 Å.", "No moments survive from a start with parallel spins.", "The band gap is indirect, from the zone-boundary point k = (0, 0.5, 0.5) to the zone-boundary point k = (0.5, 0, 0). The least direct gap lies at the zone-boundary point k = (0.5, 0, 0). Here k is in the reciprocal axes of the conventional cell."]}, "run_times": {"relaxation_and_ground_state": ["The learned potential PET-MAD, first guess at the structure, which DFT may not use (76 atoms): 62 s on 4 vCPUs (AMD EPYC).", "r²SCAN+rVV10 single point, 2 runs (76 atoms, 12 k-points, spin-polarised): 11 to 12 s each on 16 vCPUs (AMD EPYC).", "r²SCAN+rVV10 relaxation, 4 runs (76 atoms): from 13 s (18 k-points, 2 steps) to 84 s (60 k-points, 2 steps) on 16 vCPUs, summing to 2.7 min.", "r²SCAN+rVV10 single point with band energies, 2 runs (76 atoms, 18 k-points): 17 s (bands at 31 k-points) and 26 s (bands at 65 k-points) on 16 vCPUs (AMD EPYC).", "Together these used 65 vCPU-minutes."]}}